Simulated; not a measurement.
{"formula": "Ba3ZnPtO6", "space_group": "R-3c", "property": "point defect", "of": {"defect": "Zn on Pt's site"}, "method": {"name": "r²SCAN supercell at one k-point, searched from several starting structures in PBEsol, corrected for its size, and set against HSE06's band edges", "program": "VASP 6.6.1, with our DFT code for the band edges and the permittivity, and pydefect 0.10.1 for the correction", "known_error": "This sort of defect wasn't checked systematically, but donors' levels deeper than 0.1 eV were 0.4 eV from measured ones on average, and anion vacancies' 0.6 eV, and localised holes were up to 0.8 eV too deep; formation energies were 0.5 eV off for Schottky and Frenkel pairs, nearly all in halides, and a like calculation of neutral oxygen vacancies was 0.8 eV off."}, "notes": ["Charges from 0 to −2 were calculated, in a supercell of 66 atoms whose images lie 10.1 Å apart. There, at one mean-value k-point, away from Γ, VASP relaxed nine defect structures with PBEsol, and then, with r²SCAN, the best at each charge that the defect held. A relaxation stops, often at its first step in the second functional, once it is predicted to gain under 4 meV more in the first or 8 meV in the second, and that gain is counted. One that runs out of steps may have up to 50 meV left. The size correction (after Kumagai and Oba) uses a static permittivity of 15.1 to 15.2 by axis.", "This Zn has no valence electron left to give once the defect's charge is −2, so at 0 the further holes are on the host's atoms. Only the nearest neighbours are listed, so longer bonds may be left out. In such a compound of Pt, HSE06's gap may be too wide as well as too narrow, and the levels' depths err with it. The edges' error also passes into the formation energies of charged states, and of those with a shallow or localised carrier.", "The remaining notes are on the crystal's structure and ground state.", "In our tests on compounds of Rh, Ir, Pd, Pt or Au with oxygen or a halogen, the gap in r²SCAN was typically 30 to 50% narrower than HSE06's, which may itself be too wide.", "With spin–orbit coupling a gap in r²SCAN is usually too narrow, so it needn't be nearer the real one than the gap without."], "caution": "Some of these results are doubtful; see the notes after them.", "structure": {"cell": {"a": 10.118, "c": 11.49}, "sites": [["Ba", "18e", 0.3621, 0, 0.25], ["Zn", "6a", 0, 0, 0.25], ["Pt", "6b", 0, 0, 0], ["O", "36f", 0.0161, 0.1619, 0.3856]], "relaxed_in": "r²SCAN", "starting_structure": "a guess, made by putting other elements into another crystal's structure, and relaxing or resizing it with learned potentials"}, "values": {"host_band_gap_eV": 4.31, "stable_charges": [0, -1, -2], "further_charges_may_be_stable": true, "transition_levels": [{"charges": "0/-1", "above_valence_band_eV": null, "below_conduction_band_eV": null}, {"charges": "-1/-2", "above_valence_band_eV": 1.13, "below_conduction_band_eV": 3.18, "kind": "hole localised at the defect"}], "formation_energy_with_fermi_level_at_valence_band_top_eV": {"0": 2.96, "-1": 3.16, "-2": 4.29}, "formation_energy_with_fermi_level_in_mid_gap_eV": -0.03, "growth_for_these_energies": {"favours_the_defect": "most", "chemical_potentials_from_elements_at_0_K_eV": {"Zn": -2.26, "Pt": -1.28}, "in_equilibrium_with": ["O₂ gas at 1000 K and 1 bar", "solid BaZnO₂ from the Materials Project", "solid Ba₂ZnO₃ from the Materials Project"]}, "opposite_growth": {"chemical_potentials_from_elements_at_0_K_eV": {"Zn": -2.08, "Pt": -0.17}, "in_equilibrium_with": ["solid Ba₂PtO₃ (structure by analogy)", "solid Ba₄Pt₃O₉ from the Materials Project"], "adds_to_formation_energy_eV": 0.93}, "unpaired_electrons": {"0": 0, "-1": 1, "-2": 0}}, "ground_state": {"method": "r²SCAN", "program": "our DFT code", "energy_above_hull_meV_per_atom": 0, "magnetic_order": "none"}, "notes_on_the_results": {"notes": ["Aligned by the mean electrostatic potential, HSE06's valence-band top lies 0.87 eV below r²SCAN's, and its conduction-band bottom 0.49 eV above r²SCAN's, whose gap is 2.94 eV with the supercell's settings. These values leave out spin–orbit coupling, which narrows the ground state's gap by 0.10 eV. Unless it is said below, a deep level stays put while those edges move, so its depth changes by that edge's shift.", "The level (0/−1) isn't settled, since if the localised hole comes out too deep, it comes out too near the valence band. The crossing (0/−2) doesn't depend on that, and lies 0.66 eV above the valence-band top. At the level (−1/−2) the hole is localised on and around one Zn (one with 6 O neighbours). Its energy is taken from the orbital that it empties, in the distorted cell with that orbital filled, since r²SCAN would spread it out, and moves with the valence-band top from r²SCAN to HSE06. In our tests holes that spread this far over their neighbours came out 0.2 to 0.3 eV too deep in a cell of the usual size.", "At a charge of −2, it has 6 O at 2.15 Å, where Pt had 6 O at 2.04 Å. At a charge of 0, it has 6 O at 2.00 to 2.27 Å, where Pt had 6 O at 2.04 Å, and 2 O atoms have moved 0.7 to 0.8 Å off their sites, and two O have formed a bond of 1.56 Å. At a charge of −1 the defect has the localised hole. 30% of its orbital is on one Zn, with 60% in all on four O nearby. The Zn's 6 bonds to O, of 2.15 Å, change by between −0.13 and +0.04 Å.", "The following capture's numbers are only for information, and aren't settled, since the carrier is loosely trapped, and in GaN such a one's emission came out 0.8 eV too low. At a charge of −1 the defect can capture an electron from the conduction-band bottom, which frees 3.18 eV. The atoms then move, by 2.7 amu^½ Å in mass-weighted distance, and give 0.73 eV to phonons, so the emission peaks at 2.45 eV. Of that relaxation, 0.27 eV is the correction for the cell's size, mostly for the ions' polarisation beyond it. The motion and its forces are only those within the cell. By the forces that set off that motion, the phonons' mean energy is 57 meV, and so the Huang–Rhys factor is 13. That makes the band 0.48 eV wide at half its height in the cold, and 0.54 eV at 300 K. The two states' parabolas cross 2.0 eV up, which is the classical barrier to capture without light. Any error in HSE06's gap passes into these energies.", "No run was made at a positive charge, since the search stops where PBEsol shows no level of the defect's own for more holes, so such a state isn't ruled out.", "By this method a hole also traps itself in the perfect crystal, by 0.35 eV, so no more than the rest of its depth binds it to the defect.", "These numbers aren't settled, and are only for information. Counted from the valence-band top, the runs put the level (0/−1) at 0.20 eV.", "O₂ is taken as no richer than at 1000 K and 1 bar, and all else is at 0 K. With the Fermi level less than 2.17 eV below the conduction-band bottom its energy is below zero, so it would form until it had pushed the Fermi level back."]}, "run_times": {"this_property": ["Our DFT code, r²SCAN single point (22 atoms, 32 k-points): 15 s on 4 vCPUs (Intel Xeon).", "Our DFT code, HSE06 single point with band energies (22 atoms, 3×3×3 k-mesh, bands at 1 k-point): 57 s on 16 vCPUs (Intel Xeon).", "Our DFT code, r²SCAN single point with band energies (22 atoms, 54 k-points, bands at 4 k-points): 23 s on 4 vCPUs (Intel Xeon).", "Our DFT code, r²SCAN DFPT Γ-point phonons, permittivity and Born charges with their ground state (22 atoms, 32 k-points, further k-points of its own for the field's response): 36 s on 16 vCPUs (AMD EPYC).", "pydefect, finite-size charge corrections, 11 runs: 2 to 5 s each on 4 vCPUs (AMD EPYC), summing to 32 s.", "Its runs, timed or not, include those on the perfect crystal, and any on an element, but not those behind its hull of competing phases."]}}